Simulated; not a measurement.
{"series": "Ions by the loss of X from BiX2, in the gas", "what_changes": "the ligand X", "about": "These values are gathered from the members' own records, and the series may have further members that aren't given here. A pair of members is compared in the methods that have both. The methods disagree on it if two put it in opposite orders, each by more than any stated margin, and it's otherwise too close to tell if one is within that margin. Signs are counted likewise. A percentage is null where the mean size is within the margin. Agreement between methods doesn't show that they're right.", "quantities": [{"quantity": "the threshold at 0 K of dissociative attachment, with the electron on what is lost, in eV", "methods_and_checks": ["A threshold is the least energy that an electron has to bring for the parts at rest, with no barrier or resonance calculated, and a negative one means that the step gives out energy. Single points in PySCF, in a triple-zeta basis with diffuse functions (quadruple zeta for CCSD(T)), on ωB97X-D3(BJ) structures, with a shared spin–orbit shift and, unless the value is vertical, zero-point energy. A member may never have been made. Each ion has the lowest form that any start reached. Other isomers weren't searched for, and may lie lower. Thresholds of attachment aren't checked against measurements."], "members": [{"member": "e⁻ + BiH2 → BiH + H⁻ (X = H)", "ωB97M-V": 1.41, "PBE0-D3(BJ)": 1.52, "r²SCAN-D4": 1.44, "B2GP-PLYP-D3(BJ)": 1.55, "CCSD(T)": 1.36}, {"member": "e⁻ + BiMe2 → BiMe + CH3⁻ (X = Me)", "ωB97M-V": 1.76, "PBE0-D3(BJ)": 1.85, "r²SCAN-D4": 1.74, "B2GP-PLYP-D3(BJ)": 1.78, "CCSD(T)": 1.65}, {"member": "e⁻ + Bi(vinyl)2 → Bi(vinyl) + C2H3⁻ (X = vinyl, vinyl)", "ωB97M-V": 1.52, "PBE0-D3(BJ)": 1.67, "r²SCAN-D4": 1.58, "B2GP-PLYP-D3(BJ)": 1.59, "CCSD(T)": 1.45}, {"member": "e⁻ + BiPh2 → BiPh + Ph⁻ (X = Ph)", "ωB97M-V": 1.15, "PBE0-D3(BJ)": 1.29, "r²SCAN-D4": 1.2, "B2GP-PLYP-D3(BJ)": 1.26}, {"member": "e⁻ + Bi(SiH3)2 → Bi(SiH3) + SiH3⁻ (X = SiH3, silyl)", "ωB97M-V": 0.59, "PBE0-D3(BJ)": 0.69, "r²SCAN-D4": 0.59, "B2GP-PLYP-D3(BJ)": 0.76, "CCSD(T)": 0.5}, {"member": "e⁻ + BiF2 → BiF + F⁻ (X = F)", "ωB97M-V": 0.47, "PBE0-D3(BJ)": 0.49, "r²SCAN-D4": 0.56, "B2GP-PLYP-D3(BJ)": 0.43, "CCSD(T)": 0.44}, {"member": "e⁻ + BiCl2 → BiCl + Cl⁻ (X = Cl)", "ωB97M-V": -0.83, "PBE0-D3(BJ)": -0.74, "r²SCAN-D4": -0.76, "B2GP-PLYP-D3(BJ)": -0.8, "CCSD(T)": -0.87}, {"member": "e⁻ + BiBr2 → BiBr + Br⁻ (X = Br)", "ωB97M-V": -1.04, "PBE0-D3(BJ)": -0.93, "r²SCAN-D4": -0.97, "B2GP-PLYP-D3(BJ)": -0.96, "CCSD(T)": -1.11}, {"member": "e⁻ + BiI2 → BiI + I⁻ (X = I)", "ωB97M-V": -1.31, "PBE0-D3(BJ)": -1.17, "r²SCAN-D4": -1.25, "B2GP-PLYP-D3(BJ)": -1.15, "CCSD(T)": -1.37}, {"member": "e⁻ + Bi(NH2)2 → Bi(NH2) + NH2⁻ (X = NH2, amido)", "ωB97M-V": 1.31, "PBE0-D3(BJ)": 1.39, "r²SCAN-D4": 1.33, "B2GP-PLYP-D3(BJ)": 1.3, "CCSD(T)": 1.2}, {"member": "e⁻ + Bi(NMe2)2 → Bi(NMe2) + NMe2⁻ (X = NMe2, dimethylamido)", "note": "The singlet of Bi(NMe2) lies too close to its triplet to be sure of its spin.", "ωB97M-V": 0.97, "PBE0-D3(BJ)": 0.98, "r²SCAN-D4": 0.88, "B2GP-PLYP-D3(BJ)": 1.01, "CCSD(T)": 0.94}, {"member": "e⁻ + Bi(OH)2 → Bi(OH) + OH⁻ (X = OH, hydroxo)", "ωB97M-V": 1.02, "PBE0-D3(BJ)": 1.08, "r²SCAN-D4": 1.07, "B2GP-PLYP-D3(BJ)": 0.98, "CCSD(T)": 0.93}, {"member": "e⁻ + Bi(OMe)2 → Bi(OMe) + OCH3⁻ (X = OMe, methoxo)", "ωB97M-V": 0.72, "PBE0-D3(BJ)": 0.69, "r²SCAN-D4": 0.68, "B2GP-PLYP-D3(BJ)": 0.74, "CCSD(T)": 0.69}, {"member": "e⁻ + Bi(SH)2 → Bi(SH) + SH⁻ (X = SH, sulfanyl)", "ωB97M-V": -0.27, "PBE0-D3(BJ)": -0.15, "r²SCAN-D4": -0.21, "B2GP-PLYP-D3(BJ)": -0.2, "CCSD(T)": -0.36}], "agreement": {"margin": 0.05, "all methods": {"on_each_member's_sign": {"agree": 14, "disagree": 0}, "on_each_pair's_order": {"agree": 86, "disagree": 0, "too_close_to_tell": 5}}, "PBE0-D3(BJ) against ωB97M-V": {"on_each_member's_sign": {"agree": 14, "disagree": 0}, "on_each_pair's_order": {"agree": 89, "disagree": 0, "too_close_to_tell": 2}, "mean_difference": 0.085, "mean_absolute_difference_as_percent_of_the_mean_size": 8.7, "mean_absolute_difference_in_changes_between_members_as_percent_of_their_mean_size": 5.3}, "r²SCAN-D4 against ωB97M-V": {"on_each_member's_sign": {"agree": 14, "disagree": 0}, "on_each_pair's_order": {"agree": 89, "disagree": 0, "too_close_to_tell": 2}, "mean_difference": 0.0293, "mean_absolute_difference_as_percent_of_the_mean_size": 4.9, "mean_absolute_difference_in_changes_between_members_as_percent_of_their_mean_size": 4.9}, "B2GP-PLYP-D3(BJ) against ωB97M-V": {"on_each_member's_sign": {"agree": 14, "disagree": 0}, "on_each_pair's_order": {"agree": 87, "disagree": 0, "too_close_to_tell": 4}, "mean_difference": 0.0586, "mean_absolute_difference_as_percent_of_the_mean_size": 7.0, "mean_absolute_difference_in_changes_between_members_as_percent_of_their_mean_size": 7.1}, "CCSD(T) against ωB97M-V": {"on_each_member's_sign": {"agree": 13, "disagree": 0}, "on_each_pair's_order": {"agree": 77, "disagree": 0, "too_close_to_tell": 1}, "mean_difference": -0.0669, "mean_absolute_difference_as_percent_of_the_mean_size": 6.6, "mean_absolute_difference_in_changes_between_members_as_percent_of_their_mean_size": 2.9}}}, {"quantity": "the threshold at 0 K of dissociative ionisation, in eV", "methods_and_checks": ["A threshold is the least energy that an electron has to bring for the parts at rest, with no barrier or resonance calculated, and a negative one means that the step gives out energy. Single points in PySCF, in a triple-zeta basis with diffuse functions (quadruple zeta for CCSD(T)), on ωB97X-D3(BJ) structures, with a shared spin–orbit shift and, unless the value is vertical, zero-point energy. A member may never have been made. Each ion has the lowest form that any start reached. Other isomers weren't searched for, and may lie lower. The check that follows covers only the members that are marked as within it. On 16 measured thresholds of dissociative ionisation (of halomethanes, three hydrides and three carbonyls), ωB97M-V is off by a mean of 0.25 eV (2.1%), which passes the limit of 3% that was set beforehand, as do its trends."], "members": [{"member": "e⁻ + BiH2 → BiH⁺ + H + 2 e⁻ (X = H)", "ωB97M-V": 10.18, "PBE0-D3(BJ)": 10.24, "r²SCAN-D4": 10.37, "B2GP-PLYP-D3(BJ)": 10.07, "CCSD(T)": 10.12}, {"member": "e⁻ + BiMe2 → BiMe⁺ + CH3 + 2 e⁻ (X = Me)", "ωB97M-V": 9.22, "PBE0-D3(BJ)": 9.27, "r²SCAN-D4": 9.21, "B2GP-PLYP-D3(BJ)": 9.15, "CCSD(T)": 9.16}, {"member": "e⁻ + Bi(vinyl)2 → Bi(vinyl)⁺ + C2H3 + 2 e⁻ (X = vinyl, vinyl)", "ωB97M-V": 9.65, "PBE0-D3(BJ)": 9.66, "r²SCAN-D4": 9.6, "B2GP-PLYP-D3(BJ)": 9.58, "CCSD(T)": 9.6}, {"member": "e⁻ + BiPh2 → BiPh⁺ + Ph + 2 e⁻ (X = Ph)", "ωB97M-V": 9.53, "PBE0-D3(BJ)": 9.43, "r²SCAN-D4": 9.33, "B2GP-PLYP-D3(BJ)": 9.47}, {"member": "e⁻ + Bi(SiH3)2 → Bi(SiH3)⁺ + SiH3 + 2 e⁻ (X = SiH3, silyl)", "ωB97M-V": 9.56, "PBE0-D3(BJ)": 9.62, "r²SCAN-D4": 9.59, "B2GP-PLYP-D3(BJ)": 9.53, "CCSD(T)": 9.44}, {"member": "e⁻ + BiF2 → BiF⁺ + F + 2 e⁻ (X = F)", "ωB97M-V": 12.15, "PBE0-D3(BJ)": 12.14, "r²SCAN-D4": 12.33, "B2GP-PLYP-D3(BJ)": 12.12, "CCSD(T)": 12.13}, {"member": "e⁻ + BiCl2 → BiCl⁺ + Cl + 2 e⁻ (X = Cl)", "ωB97M-V": 10.93, "PBE0-D3(BJ)": 11.0, "r²SCAN-D4": 11.07, "B2GP-PLYP-D3(BJ)": 10.86, "CCSD(T)": 10.82}, {"member": "e⁻ + BiBr2 → BiBr⁺ + Br + 2 e⁻ (X = Br)", "ωB97M-V": 10.23, "PBE0-D3(BJ)": 10.38, "r²SCAN-D4": 10.46, "B2GP-PLYP-D3(BJ)": 10.26, "CCSD(T)": 10.18}, {"member": "e⁻ + BiI2 → BiI⁺ + I + 2 e⁻ (X = I)", "ωB97M-V": 9.46, "PBE0-D3(BJ)": 9.61, "r²SCAN-D4": 9.61, "B2GP-PLYP-D3(BJ)": 9.5, "CCSD(T)": 9.34}, {"member": "e⁻ + Bi(NH2)2 → Bi(NH2)⁺ + NH2 + 2 e⁻ (X = NH2, amido)", "ωB97M-V": 9.3, "PBE0-D3(BJ)": 9.29, "r²SCAN-D4": 9.25, "B2GP-PLYP-D3(BJ)": 9.21, "CCSD(T)": 9.23}, {"member": "e⁻ + Bi(NMe2)2 → Bi(NMe2)⁺ + NMe2 + 2 e⁻ (X = NMe2, dimethylamido)", "note": "In the reference determinant of CCSD(T), Bi(NMe2)⁺ is a mixture of spins (⟨S²⟩ is 0.95, against 0.75 for a pure doublet), which makes CCSD(T) and B2GP-PLYP-D3(BJ) less sure.", "ωB97M-V": 8.32, "PBE0-D3(BJ)": 8.22, "r²SCAN-D4": 8.11, "B2GP-PLYP-D3(BJ)": 8.41, "CCSD(T)": 8.25}, {"member": "e⁻ + Bi(OH)2 → Bi(OH)⁺ + OH + 2 e⁻ (X = OH, hydroxo)", "ωB97M-V": 10.51, "PBE0-D3(BJ)": 10.5, "r²SCAN-D4": 10.57, "B2GP-PLYP-D3(BJ)": 10.47, "CCSD(T)": 10.49}, {"member": "e⁻ + Bi(OMe)2 → Bi(OMe)⁺ + OCH3 + 2 e⁻ (X = OMe, methoxo)", "ωB97M-V": 9.78, "PBE0-D3(BJ)": 9.7, "r²SCAN-D4": 9.71, "B2GP-PLYP-D3(BJ)": 9.76, "CCSD(T)": 9.8}, {"member": "e⁻ + Bi(SH)2 → Bi(SH)⁺ + SH + 2 e⁻ (X = SH, sulfanyl)", "ωB97M-V": 9.76, "PBE0-D3(BJ)": 9.83, "r²SCAN-D4": 9.81, "B2GP-PLYP-D3(BJ)": 9.69, "CCSD(T)": 9.65}], "agreement": {"margin": 0.05, "all methods": {"on_each_member's_sign": {"agree": 14, "disagree": 0}, "on_each_pair's_order": {"agree": 81, "disagree": 2, "too_close_to_tell": 8}}, "PBE0-D3(BJ) against ωB97M-V": {"on_each_member's_sign": {"agree": 14, "disagree": 0}, "on_each_pair's_order": {"agree": 82, "disagree": 1, "too_close_to_tell": 8}, "mean_difference": 0.0221, "mean_absolute_difference_as_percent_of_the_mean_size": 0.7, "mean_absolute_difference_in_changes_between_members_as_percent_of_their_mean_size": 9.6}, "r²SCAN-D4 against ωB97M-V": {"on_each_member's_sign": {"agree": 14, "disagree": 0}, "on_each_pair's_order": {"agree": 83, "disagree": 1, "too_close_to_tell": 7}, "mean_difference": 0.0314, "mean_absolute_difference_as_percent_of_the_mean_size": 1.2, "mean_absolute_difference_in_changes_between_members_as_percent_of_their_mean_size": 16.7}, "B2GP-PLYP-D3(BJ) against ωB97M-V": {"on_each_member's_sign": {"agree": 14, "disagree": 0}, "on_each_pair's_order": {"agree": 85, "disagree": 0, "too_close_to_tell": 6}, "mean_difference": -0.0357, "mean_absolute_difference_as_percent_of_the_mean_size": 0.6, "mean_absolute_difference_in_changes_between_members_as_percent_of_their_mean_size": 6.3}, "CCSD(T) against ωB97M-V": {"on_each_member's_sign": {"agree": 13, "disagree": 0}, "on_each_pair's_order": {"agree": 75, "disagree": 0, "too_close_to_tell": 3}, "mean_difference": -0.0646, "mean_absolute_difference_as_percent_of_the_mean_size": 0.7, "mean_absolute_difference_in_changes_between_members_as_percent_of_their_mean_size": 4.8}}}, {"quantity": "the threshold at 0 K of dissociative attachment, with the electron on what remains, in eV", "methods_and_checks": ["A threshold is the least energy that an electron has to bring for the parts at rest, with no barrier or resonance calculated, and a negative one means that the step gives out energy. Single points in PySCF, in a triple-zeta basis with diffuse functions (quadruple zeta for CCSD(T)), on ωB97X-D3(BJ) structures, with a shared spin–orbit shift and, unless the value is vertical, zero-point energy. A member may never have been made. Each ion has the lowest form that any start reached. Other isomers weren't searched for, and may lie lower. Thresholds of attachment aren't checked against measurements."], "members": [{"member": "e⁻ + BiH2 → BiH⁻ + H (X = H)", "ωB97M-V": 0.89, "PBE0-D3(BJ)": 0.86, "r²SCAN-D4": 0.92, "B2GP-PLYP-D3(BJ)": 0.87, "CCSD(T)": 0.87}, {"member": "e⁻ + BiMe2 → BiMe⁻ + CH3 (X = Me)", "ωB97M-V": 0.74, "PBE0-D3(BJ)": 0.76, "r²SCAN-D4": 0.62, "B2GP-PLYP-D3(BJ)": 0.73, "CCSD(T)": 0.67}, {"member": "e⁻ + Bi(vinyl)2 → Bi(vinyl)⁻ + C2H3 (X = vinyl, vinyl)", "ωB97M-V": 1.03, "PBE0-D3(BJ)": 1.02, "r²SCAN-D4": 0.88, "B2GP-PLYP-D3(BJ)": 1.06, "CCSD(T)": 0.96}, {"member": "e⁻ + BiPh2 → BiPh⁻ + Ph (X = Ph)", "ωB97M-V": 0.91, "PBE0-D3(BJ)": 0.92, "r²SCAN-D4": 0.79, "B2GP-PLYP-D3(BJ)": 1.03}, {"member": "e⁻ + Bi(SiH3)2 → Bi(SiH3)⁻ + SiH3 (X = SiH3, silyl)", "ωB97M-V": 0.42, "PBE0-D3(BJ)": 0.42, "r²SCAN-D4": 0.3, "B2GP-PLYP-D3(BJ)": 0.48, "CCSD(T)": 0.3}, {"member": "e⁻ + BiF2 → BiF⁻ + F (X = F)", "ωB97M-V": 2.34, "PBE0-D3(BJ)": 2.31, "r²SCAN-D4": 2.5, "B2GP-PLYP-D3(BJ)": 2.42, "CCSD(T)": 2.41}, {"member": "e⁻ + BiCl2 → BiCl⁻ + Cl (X = Cl)", "ωB97M-V": 1.03, "PBE0-D3(BJ)": 1.14, "r²SCAN-D4": 1.21, "B2GP-PLYP-D3(BJ)": 1.08, "CCSD(T)": 0.99}, {"member": "e⁻ + BiBr2 → BiBr⁻ + Br (X = Br)", "ωB97M-V": 0.4, "PBE0-D3(BJ)": 0.64, "r²SCAN-D4": 0.71, "B2GP-PLYP-D3(BJ)": 0.59, "CCSD(T)": 0.43}, {"member": "e⁻ + BiI2 → BiI⁻ + I (X = I)", "note": "The methods disagree on the spin of BiI⁻: the quartet is lower in r²SCAN-D4, by up to 0.04 eV. The relaxed BiI⁻ is taken as the doublet in every method.", "ωB97M-V": -0.22, "PBE0-D3(BJ)": 0.06, "r²SCAN-D4": 0.07, "B2GP-PLYP-D3(BJ)": 0.05, "CCSD(T)": -0.2}, {"member": "e⁻ + Bi(NH2)2 → Bi(NH2)⁻ + NH2 (X = NH2, amido)", "ωB97M-V": 0.97, "PBE0-D3(BJ)": 0.97, "r²SCAN-D4": 0.93, "B2GP-PLYP-D3(BJ)": 1.01, "CCSD(T)": 0.95}, {"member": "e⁻ + Bi(NMe2)2 → Bi(NMe2)⁻ + NMe2 (X = NMe2, dimethylamido)", "ωB97M-V": 0.32, "PBE0-D3(BJ)": 0.33, "r²SCAN-D4": 0.26, "B2GP-PLYP-D3(BJ)": 0.45, "CCSD(T)": 0.37}, {"member": "e⁻ + Bi(OH)2 → Bi(OH)⁻ + OH (X = OH, hydroxo)", "ωB97M-V": 1.54, "PBE0-D3(BJ)": 1.52, "r²SCAN-D4": 1.58, "B2GP-PLYP-D3(BJ)": 1.62, "CCSD(T)": 1.58}, {"member": "e⁻ + Bi(OMe)2 → Bi(OMe)⁻ + OCH3 (X = OMe, methoxo)", "ωB97M-V": 0.85, "PBE0-D3(BJ)": 0.8, "r²SCAN-D4": 0.84, "B2GP-PLYP-D3(BJ)": 1.02, "CCSD(T)": 0.97}, {"member": "e⁻ + Bi(SH)2 → Bi(SH)⁻ + SH (X = SH, sulfanyl)", "ωB97M-V": 0.52, "PBE0-D3(BJ)": 0.64, "r²SCAN-D4": 0.63, "B2GP-PLYP-D3(BJ)": 0.59, "CCSD(T)": 0.48}], "agreement": {"margin": 0.05, "all methods": {"on_each_member's_sign": {"agree": 13, "disagree": 1}, "on_each_pair's_order": {"agree": 71, "disagree": 5, "too_close_to_tell": 15}}, "PBE0-D3(BJ) against ωB97M-V": {"on_each_member's_sign": {"agree": 13, "disagree": 1}, "on_each_pair's_order": {"agree": 83, "disagree": 0, "too_close_to_tell": 8}, "mean_difference": 0.0464, "mean_absolute_difference_as_percent_of_the_mean_size": 7.6, "mean_absolute_difference_in_changes_between_members_as_percent_of_their_mean_size": 16.3}, "r²SCAN-D4 against ωB97M-V": {"on_each_member's_sign": {"agree": 13, "disagree": 1}, "on_each_pair's_order": {"agree": 78, "disagree": 2, "too_close_to_tell": 11}, "mean_difference": 0.0357, "mean_absolute_difference_as_percent_of_the_mean_size": 14.3, "mean_absolute_difference_in_changes_between_members_as_percent_of_their_mean_size": 27.4}, "B2GP-PLYP-D3(BJ) against ωB97M-V": {"on_each_member's_sign": {"agree": 13, "disagree": 0, "too_close_to_tell": 1}, "on_each_pair's_order": {"agree": 78, "disagree": 0, "too_close_to_tell": 13}, "mean_difference": 0.09, "mean_absolute_difference_as_percent_of_the_mean_size": 10.8, "mean_absolute_difference_in_changes_between_members_as_percent_of_their_mean_size": 13.9}, "CCSD(T) against ωB97M-V": {"on_each_member's_sign": {"agree": 13, "disagree": 0}, "on_each_pair's_order": {"agree": 68, "disagree": 1, "too_close_to_tell": 9}, "mean_difference": -0.00385, "mean_absolute_difference_as_percent_of_the_mean_size": 6.3, "mean_absolute_difference_in_changes_between_members_as_percent_of_their_mean_size": 11.3}}}]}